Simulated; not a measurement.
{"formula": "Hf3O3N2", "space_group": "Cmcm", "property": "point defect", "of": {"defect": "Al on Hf's site", "site": ["Hf", "4c", 0, 0.1918, 0.25]}, "method": {"name": "HSE06 supercell at one k-point, with the atoms held where r²SCAN left them after a search in PBEsol, and corrected for its size", "program": "VASP 6.6.1, with our DFT code for the band gap and the permittivities, and pydefect 0.10.1 for the correction", "known_error": "Only two deep acceptors' levels were checked, which were 0.06 and 0.13 eV deeper than measured; it binds localised holes less deeply than our study in r²SCAN, by up to 2 eV in the widest gaps."}, "notes": ["Charges from +1 to −1 were calculated, in a supercell of 80 atoms whose images lie 10.5 Å apart. There, at one mean-value k-point, away from Γ, VASP relaxed eleven defect structures with PBEsol, and then, with r²SCAN, the best at each charge that the defect held. A relaxation stops, often at its first step in the second functional, once it is predicted to gain under 4 meV more in the first or 8 meV in the second, and that gain is counted. One that runs out of steps may have up to 50 meV left. The size correction (after Kumagai and Oba) uses a static permittivity of 12 to 22 by axis. Of two sites it is on the one that is lowest at a charge of −1, by 0.05 eV in PBEsol. Its other charges were started only there, and on another site its levels may differ.", "Only the nearest neighbours are listed, so longer bonds may be left out.", "The remaining notes are on the crystal's structure and ground state.", "The gap in r²SCAN is typically 20 to 30% too narrow, by our tests."], "caution": "Some of these results are doubtful; see the notes after them.", "structure": {"cell": {"a": 4.031, "b": 10.51, "c": 10.535}, "sites": [["Hf", "4c", 0, 0.1918, 0.25], ["Hf", "8f", 0, 0.1438, 0.5571], ["O", "4c", 0, 0.7519, 0.25], ["O", "8f", 0, 0.0436, 0.116], ["N", "8f", 0, 0.3008, 0.0789]], "relaxed_in": "r²SCAN", "starting_structure": "a calculated one from the Materials Project"}, "values": {"host_band_gap_eV": 4.58, "stable_charges": [0, -1], "further_charges_may_be_stable": true, "transition_levels": [{"charges": "0/-1", "above_valence_band_eV": 0.53, "below_conduction_band_eV": 4.05}]}, "ground_state": {"method": "r²SCAN", "program": "our DFT code", "energy_above_hull_meV_per_atom": 25, "magnetic_order": "none"}, "notes_on_the_results": {"notes": ["VASP then ran HSE06 on two of the defect's structures and on the perfect cell, with the atoms held. Those are the states that were stable in r²SCAN or might become so, and the hybrid hasn't tested any other charge. The valence-band top is the perfect cell's highest level, moved by r²SCAN's step from its k-point to the true top, and the gap of 4.6 eV is HSE06's by our DFT code. These values leave out spin–orbit coupling, which hardly changes the ground state's gap.", "As the Fermi level rises through the gap, the defect's charge goes from 0 to −1. (0/−1) lies 0.53 eV above the valence-band top and 4.05 eV below the conduction-band bottom. No positive state was found to be stable in the gap (but no starting structure put a second hole into the first one's distortion).", "Counting from the valence-band top, the study from r²SCAN's energies, in the same gap, has (0/−1) at 0.66 eV. That study's energy at a charge of 0 isn't plain r²SCAN's, whose self-interaction tends to spread a carrier. The trapped hole's energy is taken from its orbital, as calculated in the same structure without that carrier.", "At a charge of −1, it has 4 O at 1.98 to 2.12 Å and 2 N at 2.05 Å, where Hf had 4 O at 2.11 Å and 2 N at 2.14 Å. At a charge of 0, with one unpaired electron and 62% of the atoms' spin on one N, it has 4 O at 1.92 to 2.13 Å and 2 N at 1.99 to 2.07 Å, where Hf had 4 O at 2.11 Å and 2 N at 2.14 Å.", "With self-interaction taken out, the study in r²SCAN traps a hole 0.66 eV from the valence-band top, at a charge of 0. Methods can differ by half an eV or more on such a carrier, even on one structure.", "HSE06 often makes so wide a gap too narrow, by a few tenths of an eV or, in the widest, by over 2 eV, so levels may lie further from one edge or both than is given, and one just inside the true gap may be missed.", "The remaining notes are on the crystal's structure and ground state.", "The crystal lies 25 meV per atom above another structure of this formula, one from our own calculations in space group Cmc2_1."]}, "run_times": {"this_property": ["Our DFT code, r²SCAN single point (16 atoms, 48 k-points): 7 s on 4 vCPUs (Intel Xeon).", "Our DFT code, HSE06 single point with band energies (16 atoms, 24 k-points, bands at 3 k-points): 56 s on 16 vCPUs (Intel Xeon).", "Our DFT code, r²SCAN single point with band energies (16 atoms, 96 k-points, bands at 4 k-points): 12 s on 4 vCPUs (Intel Xeon 6975P-C).", "Our DFT code, r²SCAN DFPT Γ-point phonons, permittivity and Born charges with their ground state (16 atoms, 48 k-points, further k-points of its own for the field's response): 60 s on 16 vCPUs (AMD EPYC).", "pydefect, finite-size charge corrections, 17 runs: 1 to 4 s each on 4 vCPUs (AMD EPYC), summing to 44 s.", "Its runs, timed or not, include those on the perfect crystal, and the semilocal search for the defect's structures."]}}